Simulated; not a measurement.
{"formula": "Rb3Pa3UN8", "space_group": "R-3m", "property": "refractive index and optical absorption", "method": {"name": "r²SCAN by independent particles, moved to HSE06's gap, without excitons, local fields, phonons or spin–orbit coupling", "program": "dft", "known_error": "In our tests on 54 crystals with direct gaps over 1.2 eV, it missed the refractive index measured below the gap by 3% on average, while Abbe numbers were about a quarter too high, and absorption near the edge was often only half the measured."}, "notes": ["The onsets share the error of HSE06's gap. In our three tests on gaps that end in an empty f level, HSE06 without spin–orbit coupling lay 0 to 1.1 eV above the measured optical gap.", "Coordinates of k are in the reciprocal axes of the conventional cell.", "The remaining notes are on the crystal's structure and ground state.", "Few compounds of Pa have been made, so a missing competing phase is likelier than usual.", "In our tests against measurement, r²SCAN bound U₂N₃ too strongly, by 0.12 to 0.15 eV per atom, though it had UN's formation energy right.", "The gap in r²SCAN is typically 20 to 30% too narrow, by our tests.", "With spin–orbit coupling a gap in r²SCAN is usually too narrow, so it needn't be nearer the real one than the gap without."], "caution": "Some of these results are doubtful; see the notes after them.", "values": {"refractive_index_at_long_wavelengths": 2.31, "electronic_permittivity": 5.36, "refractive_index_at_589_nm": 2.43, "refractive_index_at_589_nm_by_polarisation": {"across c": 2.58, "along c": 2.09}, "birefringence_at_long_wavelengths": 0.415, "birefringence_at_589_nm": 0.487, "abbe_number": 15, "onset_of_direct_absorption_at_1_per_μm_eV": 3.46, "onset_above_band_gap_eV": 0.39, "onset_of_direct_absorption_at_10_per_μm_eV": 3.79, "direct_absorption_at_589_nm_per_μm": 0, "efficiency_of_an_ideal_solar_cell_0.5_μm_thick_by_direct_absorption_percent": 1.5}, "structure": {"cell": {"a": 7.136, "c": 20.283}, "sites": [["Rb", "9d", 0.5, 0, 0.5], ["Pa", "9e", 0.5, 0, 0], ["U", "3a", 0, 0, 0], ["N", "6c", 0, 0, 0.2836], ["N", "18h", 0.16, 0.84, 0.048]], "relaxed_in": "r²SCAN", "starting_structure": "a calculated one from the Alexandria database"}, "ground_state": {"method": "r²SCAN", "program": "dft", "energy_above_hull_meV_per_atom": 27, "magnetic_order": "none"}, "notes_on_the_results": {"notes": ["Every transition is moved up by 1.23 eV, which makes the least direct gap 3.12 eV, as in HSE06. The band gap in HSE06 is 3.07 eV, and without phonons nothing is absorbed between the two.", "The transition across r²SCAN's least direct gap, at the zone-boundary point k = (0, 0, 1.5), is forbidden or nearly so: its Kane energy 2|p|²/m is under 0.01 eV. The first transition at that point whose mean Kane energy is 1 eV or more lies 1.14 eV higher.", "Direct absorption that is under 1 per μm, but can still matter in a thick piece, begins at the least direct gap of 3.12 eV.", "Some polarisation reaches 1 per μm at 3.45 eV, and at 3.74 eV all of them do, a spread of 0.29 eV. By axis, it is first reached at 3.45 eV across c and 3.74 eV along c. In between, the strongest absorption falls back to 1.6 per μm, at 3.57 eV.", "Up to 10 eV, the mean ε₂, smoothed by 0.1 eV, has peaks of 6.7 at 4.8 eV, 6.3 at 6.1 eV and 5.0 at 9.6 eV.", "Sunlight (AM1.5G) offers 1.5 mA/cm² above the band gap of 3.07 eV, of which a film 500 nm thick on a mirror, with no reflection at its front, absorbs 0.6. With only the radiative loss of a perfect absorber with that gap, a film's efficiency would be 1.5%.", "With an empty 5f shell, the real absorption can begin far under HSE06's gap. UO₃'s begins about 1 eV under it (Wei et al., Chem. Sci. 16, 6744, 2025), and uranyl salts absorb from 2.5 eV (Skrodzki et al., Sci. Rep. 8, 11629, 2018), though our HSE06 gives UO₂F₂ a gap of 5.0 eV. If p, d or f levels of Pa and uranium form a band edge, spin–orbit coupling mixes them, which can brighten a weak or forbidden transition, though not one that parity forbids, and can shrink the spread between polarisations. r²SCAN misplaces the f levels of Pa and uranium, so the transitions from or to them are unreliable.", "Spin–orbit coupling, which is left out, narrows the least direct gap by 0.49 eV, and may move the onsets by as much. The Abbe number would be lower, with the edge so near to blue light. A solar cell's efficiency could be far from this one."]}, "run_times": {"this_property": ["HSE06 single point with band energies (15 atoms, 50 k-points, bands at 2 k-points): 96 s on 16 vCPUs (AMD EPYC).", "r²SCAN single point with independent-particle optics (15 atoms, 4×4×4 k-mesh, 166 bands, k·p interpolation between the k-points): 88 s on 4 vCPUs (Intel Xeon).", "r²SCAN single point with independent-particle optics (15 atoms, 4×4×4 k-mesh, 1 k-point for the optics, 73 empty bands): 35 s on 4 vCPUs (Intel Xeon).", "Together these used 34 vCPU-minutes."]}}